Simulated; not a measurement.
{"formula": "Zr6IrIn", "space_group": "R-3", "property": "optical response and colour of a metal", "method": {"name": "r²SCAN", "program": "dft", "known_error": "In our tests on 21 metals, its reflectance near 633 nm missed the measured one by 4 percentage points in the median, but by 19 to 28 in copper, TiN and AuAl₂, and in an earlier test by 38 in VN."}, "notes": ["The spectrum is that of independent particles, without local fields or spin–orbit coupling. The free electrons' damping isn't calculated, but taken as 0.1 eV. The transitions between bands are smeared by 0.1 eV, and their lifetimes, which would smooth peaks and dips, are left out.", "A reflectance is a flat surface's at normal incidence, and the colour is that of its mirror reflection in daylight. They and ε are means over polarisations. The film is free-standing and has that mean ε, and the sunlight is AM1.5G. The sphere is far smaller than the wavelength, and a value for a range is a mean over photon energy.", "The lowest plasmon is taken as the first energy at which ε₁ rises through zero with an ε₂ under 2, or under 5 if that zero is sharp. The strongest peak of energy loss can lie far higher. Over 8 eV ε₁ often grazes zero, so the plasmon can be many eV wide, and another zero could have counted. Its energy hasn't been tested against measurement."], "structure": {"cell": {"a": 8.136, "c": 8.981}, "sites": [["Zr", "18f", 0.0125, 0.2427, 0.2235], ["Ir", "3a", 0, 0, 0], ["In", "3b", 0, 0, 0.5]], "relaxed_in": "r²SCAN", "starting_structure": "a calculated one from the Alexandria database"}, "values": {"unscreened_plasma_energy_of_free_electrons_eV": 3.11, "least_unscreened_plasma_energy_over_polarisations_eV": 2.79, "polarisation_of_plasmon_and_onset": "across c", "lowest_plasmon_eV": 15.87, "interband_onset_eV": null, "reflectance_percent": {"450 nm": 52, "550 nm": 59, "633 nm": 61, "650 nm": 61}, "permittivity_at_633_nm": {"ε1": -4.5, "ε2": 24}, "interband_ε2": {"0.5 eV": 76, "0.75 eV": 57, "1 eV": 43, "1.25 eV": 35, "1.5 eV": 31, "2 eV": 23, "3 eV": 14, "5 eV": 9.4}, "plasmonic_quality_−ε1/ε2_at_633_nm": 0.18, "colour_CIELAB": {"L*": 81, "a*": 0, "b*": 6, "C*": 6}, "sunlight_absorbed_by_an_opaque_piece_percent": 39, "daylight_through_a_10_nm_film_percent": 21, "width_of_hyperbolic_range_eV": 0.0, "absorption_of_a_small_sphere_in_water_um2_per_um3": {"400 to 700 nm": 15, "700 to 1350 nm": 4.2}, "mean_interband_ε2_from_800_to_2500_nm": 46}, "ground_state": {"method": "r²SCAN", "program": "dft", "energy_above_hull_meV_per_atom": 66, "magnetic_order": "none"}, "notes_on_the_results": {"notes": ["The free electrons' plasma energy is 3.11 eV (3.3 across c and 2.8 along c). The plasmon is given for light polarised across c, where the crystal conducts best. With the transitions between bands, the lowest plasmon lies at 15.87 eV, where that polarisation's ε₁ rises through zero and ε₂, with the free electrons' part, is 0.69.", "For light polarised across c, the ε₂ of the transitions between bands is already over 1 at 0.3 eV, the lowest energy that is looked at, so no onset is given. A clear window, in which it stays under 1 just above the plasmon, is looked for only where the plasmon lies under 5 eV.", "At 633 nm, by axis, ε is −7.4 + 23i across c and 1.5 + 26i along c. Depending on the polarisation, it reflects 63% across c and 57% along c, a contrast of 6 points.", "The absorption of a small sphere of it in water has no strong, clear peak between 0.5 and 5 eV, but rises to 57 μm² per μm³ by 5 eV. The sphere's plasmon needs ε₁ near −3.5 and a small ε₂.", "From 0.94 eV to 2.10 eV, ε₁ is negative for one polarisation and positive for another, and that is the widest of several such stretches. But to count as hyperbolic it has to be larger in size than ε₂ in both, and no such range is 0.05 eV wide. Within that stretch it comes nearest at 1.16 eV, where ε is −5.3 + 38i across c and 3.4 + 36i along c."]}, "run_times": {"this_property": ["r²SCAN single point with independent-particle optics (8 atoms, 324 k-points, 162-point k-mesh for the optics, 137 bands, k·p interpolation between the k-points): 67 s on 4 vCPUs (AMD EPYC)."]}}